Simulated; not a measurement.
{"formula": "Sr3GeO", "space_group": "Pnma", "property": "core-level shift in X-ray photoemission", "of": {"line": "Ge 3d", "reference": "germanium, in space group 227"}, "method": {"name": "r²SCAN without spin–orbit coupling, with a core electron taken out of one atom in a supercell of 40 atoms, and the valence electrons relaxed (ΔSCF). Our own script subtracts the reference crystal's result", "program": "VASP 6.6.1, with our DFT code and pydefect 0.10.1 for a charged supercell's images", "known_error": "In our tests on 16 lines of oxides with a gap, 11 shifts were 0.4 to 1.5 eV above the measured ones, by 1.1 on average, and the others, which were Ti's and those of the narrow-gap Bi₂O₂Se, were up to 0.8 below them."}, "notes": ["The hole leaves the supercell charged. The screening part includes a correction of +0.18 eV for its periodic images, with the electrons' permittivity of 11.4 to 11.5 that our DFT code gives in r²SCAN.", "Counted from the valence band's top, as the known error's measurements of such crystals are too, a shift tells as much of that top as of the atom's charge. Counted from the Fermi level, as most spectra are, the line would lie higher by up to that top's real distance from the conduction band. The top is r²SCAN's, whose error differs between kinds of state, so a small shift between two crystals with unlike tops may be the functional's.", "The reference is counted from its valence band's top, so the shift is higher than it would be from its Fermi level, by up to its gap. The reference's hole is corrected for its periodic images, and that is subtracted with it.", "A positive shift is a higher binding energy than the reference's. The initial-state part is from the level's depth in the ground state, and the screening part is positive where the hole is screened less well than in the reference. Satellites, vibrations and surfaces are left out.", "The level's depth is from the crystal's own cell, and the screening part from two runs of the supercell with the same settings, with the hole and without. There the hole's atom is a species of its own, and the others may have softer PAW files.", "The reference was calculated at its measured structure."], "caution": "The crystal's structure or ground state is in some doubt; see the notes after the results.", "values": {"binding_energy_from_the_valence_band_top_eV": 27.94, "binding_energy_shift_eV": -1.42, "initial_state_part_eV": -1.47, "screening_part_eV": 0.06, "counted_from": "the valence band's top", "reference_counted_from": "the valence band's top"}, "structure": {"cell": {"a": 7.109, "b": 10.06, "c": 7.109}, "sites": [["Sr", "4c", 0.0073, 0.25, 0.0575], ["Sr", "8d", 0.2234, 0.0298, 0.7231], ["Ge", "4c", 0.4804, 0.25, -0.0045], ["O", "4a", 0, 0, 0]], "relaxed_in": "r²SCAN+rVV10", "starting_structure": "a measured one from the Crystallography Open Database"}, "ground_state": {"method": "r²SCAN+rVV10", "program": "our DFT code", "energy_above_hull_meV_per_atom": 0, "magnetic_order": "none"}, "notes_on_the_results": {"notes": ["The remaining notes are on the crystal's structure and ground state.", "At its size, the gap in r²SCAN+rVV10 is typically 20 to 40% too narrow, by our tests, and can be under half the real one."]}, "run_times": {"this_property": ["Our DFT code, r²SCAN DFPT permittivity and Born charges with their ground state (20 atoms, 72 k-points, 392-point k-mesh for the density and further k-points of its own for the field's response): 4.2 min on 16 vCPUs (AMD EPYC).", "Our DFT code, r²SCAN DFPT permittivity and Born charges with their ground state (2 atoms, 9×9×9 k-mesh, 9×9×9 k-mesh for the density and further k-points of its own for the field's response): 6 s on 4 vCPUs (AMD EPYC).", "pydefect, image-charge correction, 2 runs: 1 to 3 s each on 4 vCPUs (AMD EPYC).", "Its runs, timed or not, include those on its reference."]}}